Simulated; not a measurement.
{"formula": "C14H12O2S2", "space_group": "P-1", "property": "Bader charges", "method": {"name": "r²SCAN+rVV10, with Bader's analysis of the density", "program": "our DFT code", "known_error": "In our tests on over 100 crystals, our DFT code's and VASP's mean charges of an element differed by 0.01 e in the median, and by about 0.3 e at most, in perchlorates, where our DFT code's match a calculation with all the electrons."}, "notes": ["Sites are numbered by element in the order of the structure's list, and are given only where an element's atoms differ by 0.05 e or more.", "A Bader charge is not an oxidation state: in a salt it's usually smaller, and in an alloy it also counts how the atoms share the space.", "Our own script averages the atoms' charges, and gives any maximum of the density on a bond between two like atoms of a non-metal or metalloid to those atoms.", "The remaining notes are on the crystal's structure and ground state.", "In a crystal of molecules, the gap in r²SCAN+rVV10 was typically 35 to 45% narrower than by G₀W₀ in our tests."], "structure": {"cell": {"a": 7.611, "b": 8.44, "c": 10.301, "alpha": 100.96, "beta": 95.79, "gamma": 113.47}, "sites": [["C", "2i", 0.0052, 0.3251, 0.3878], ["C", "2i", 0.0217, 0.7883, 0.5253], ["C", "2i", 0.0485, 0.0976, 0.8531], ["C", "2i", 0.0557, 0.7007, 0.9525], ["C", "2i", 0.1467, 0.9347, 0.1541], ["C", "2i", 0.1421, 0.3375, 0.0553], ["C", "2i", 0.1543, 0.7125, 0.7121], ["C", "2i", 0.2011, 0.9314, 0.5381], ["C", "2i", 0.1904, 0.2314, 0.9569], ["C", "2i", 0.1994, 0.8342, 0.0562], ["C", "2i", 0.1965, 0.4827, 0.4081], ["C", "2i", 0.3029, 0.4899, 0.1571], ["C", "2i", 0.3352, 0.8527, 0.7237], ["C", "2i", 0.3588, 0.9636, 0.6368], ["H", "2i", 0.1004, 0.2404, 0.5537], ["H", "2i", 0.0904, 0.0195, 0.7771], ["H", "2i", 0.1824, 0.5977, 0.3832], ["H", "2i", 0.2194, 1.0188, 0.4709], ["H", "2i", 0.257, 0.04, 0.2353], ["H", "2i", 0.2737, 0.5202, 0.512], ["H", "2i", 0.2719, 0.6065, 0.184], ["H", "2i", 0.3503, 0.8559, 0.0583], ["H", "2i", 0.343, 0.258, 0.9624], ["H", "2i", 0.4384, 0.5279, 0.1189], ["H", "2i", 0.454, 0.8706, 0.801], ["H", "2i", 0.4982, 0.0756, 0.6458], ["O", "2i", 0.3444, 0.6211, 0.8898], ["O", "2i", 0.4375, 0.3862, 0.6178], ["S", "2i", 0.1382, 0.5759, 0.8298], ["S", "2i", 0.3793, 0.4483, 0.3174]], "relaxed_in": "r²SCAN+rVV10", "starting_structure": "a measured one from the Crystallography Open Database"}, "values": {"mean_charges_e": {"C": -0.07, "H": 0.08, "O": -1.33, "S": 1.33}, "charges_of_unlike_sites_e": {"C1": 0.0, "C2": -0.05, "C3": -0.02, "C4": -0.22, "C5": -0.03, "C6": 0.01, "C7": -0.22, "C8": -0.04, "C9": -0.02, "C10": -0.03, "C11": -0.15, "C12": -0.14, "C13": -0.03, "C14": -0.02, "H1": 0.11, "H2": 0.07, "H3": 0.06, "H4": 0.07, "H5": 0.05, "H6": 0.11, "H7": 0.06, "H8": 0.08, "H9": 0.08, "H10": 0.11, "H11": 0.09, "H12": 0.06}, "mean_basin_volumes_Å3": {"C": 10.6, "H": 6.2, "O": 17.9, "S": 16.4}}, "ground_state": {"method": "r²SCAN+rVV10", "program": "our DFT code", "energy_above_hull_meV_per_atom": 227, "magnetic_order": "none"}, "notes_on_the_results": {"notes": ["The remaining notes are on the crystal's structure and ground state.", "Its volume ends 6% smaller than in the measured structure from which it began. The calculation leaves out thermal and zero-point expansion."]}, "run_times": {"this_property": ["Our DFT code, r²SCAN+rVV10 single point with Bader charges (60 atoms, 75 k-points): 20 s on 16 vCPUs (AMD EPYC)."]}}